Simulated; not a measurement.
{"formula": "TiGeSi", "space_group": "Fdd2", "property": "surface energy and work function", "of": {"face": "(0 0 1)", "terminations": ["half a plane of Si, with Ti at 0.70 Å beneath it as cut", "half a plane of Si, with Ge at 0.67 Å beneath it as cut"]}, "method": {"name": "r²SCAN on a slab", "program": "dft", "known_error": "In our r²SCAN tests, work functions were 0.2 eV too low on average and up to 0.7 (37 faces of 16 crystals), and five elements' mean surface energies within 21% of measurement; compounds' are untested."}, "notes": ["The surface stress is rough: in our test on one face of a metal, it went from 0.8 to 1.9 N/m with the mesh and the thickness.", "The cut leaves half of one plane on each side, and a face that ends in a whole plane can have very different values.", "The cut breaks 16.5 Ge–Si (2.57 to 2.84 Å), 16.5 Ti–Si (2.58 to 2.83 Å), 14.2 Ti–Ge (2.81 to 2.84 Å) and 9.4 Ti–Ti (3.26 Å) bonds per nm², for the two new faces together.", "The slab's two sides differ, so its energy and stress are their means, and any pair of numbers is in the order of the terminations.", "The slab is bare and stoichiometric. A learned potential (PET-OMat) chose its cut and starting positions, from which r²SCAN relaxed it, with its middle held. A reconstruction may have been missed, and no other thickness was tried."], "values": {"mean_surface_energy_J_per_m2": 1.71, "work_function_eV": [4.12, 4.49], "mean_tensile_surface_stress_averaged_over_directions_N_per_m": 0.5, "outer_atoms_move_out_from_slab_middle_A": [{"Si": -0.26}, {"Si": -0.53}]}, "structure": {"cell": {"a": 4.905, "b": 8.64, "c": 8.43}, "sites": [["Ti", "8a", 0, 0, 0], ["Ge", "8a", 0, 0, 0.337], ["Si", "8a", 0, 0, 0.6669]], "relaxed_in": "r²SCAN", "starting_structure": "a calculated one from the Alexandria database", "slab": {"atoms": 48, "thickness_A": 16.9, "surface_cell": {"a": 4.97, "b": 8.53, "gamma": 90.8}}}, "ground_state": {"method": "r²SCAN", "program": "dft", "energy_above_hull_meV_per_atom": 97, "magnetic_order": "none"}, "notes_on_the_results": {"notes": ["Another cut of this face gives 1.6 J/m², as the mean of its two sides.", "The remaining notes are on the crystal's structure and ground state.", "Another structure of this formula, one from Alexandria in space group Cmcm, lies 42 meV per atom below the crystal."]}, "run_times": {"this_property": ["The learned potential PET-OMat, first guess at the structure, which DFT may not use (6 atoms): 9 s on 4 vCPUs (AMD EPYC).", "The learned potential PET-OMat, screening and relaxations of candidate slabs, 3 runs (at most 112 atoms): from 34 s (1 face) to 2.6 min (14 faces) on 16 vCPUs (AMD EPYC), summing to 3.8 min.", "r²SCAN relaxation in a fixed cell, 4 runs (cell with vacuum): from 38 s (24 atoms, 64 k-points, 5 steps) to 2.1 min (48 atoms, 40 k-points, 6 steps) on 16 vCPUs (AMD EPYC), summing to 4.3 min.", "r²SCAN single point, 5 runs: from 45 s (24 atoms, 132 k-points, cell with vacuum) to 1.7 min (48 atoms, 77 k-points, cell with vacuum) on 16 vCPUs (AMD EPYC), summing to 5.0 min.", "r²SCAN single point, 3 runs (6 atoms): from 43 s (2,160 k-points) to 80 s (2,156 k-points) on 4 vCPUs (AMD EPYC), summing to 3.3 min.", "Together these used 3.7 vCPU-hours.", "These runs were for 4 cuts of its faces together."]}}